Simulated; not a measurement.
{"formula": "YIrH6", "space_group": "R-3m", "property": "refractive index and optical absorption", "method": {"name": "r²SCAN with spin–orbit coupling, by independent particles, with the shift that would give HSE06's gap without the coupling, and without excitons, local fields or phonons", "program": "dft", "known_error": "In our tests it missed 15 measured gaps of compounds of Tl, Pb or Bi by 0.4 eV on average, mostly too low, and eight refractive indices were 4% too high."}, "notes": ["Each transition is smeared by 0.1 eV, which limits how well an onset is placed.", "If this gap lies between the filled and the empty d levels of Ir, excitations within that shell can absorb light far below it.", "The onsets share the error of HSE06's gap. In our tests on nine compounds of Pd, Pt or Ir without moments, none an oxide, fluoride or chloride, HSE06 missed the measured gap by 0.3 eV on average, either way.", "The remaining notes are on the crystal's structure and ground state.", "The gap in r²SCAN is typically 20 to 30% too narrow, by our tests.", "With spin–orbit coupling a gap in r²SCAN is usually too narrow, so it needn't be nearer the real one than the gap without."], "values": {"refractive_index_at_long_wavelengths": 2.5, "electronic_permittivity": 6.27, "refractive_index_at_589_nm": 2.63, "refractive_index_at_589_nm_by_polarisation": {"across c": 2.61, "along c": 2.68}, "birefringence_at_long_wavelengths": 0.061, "birefringence_at_589_nm": 0.076, "abbe_number": 15, "onset_of_direct_absorption_at_1_per_μm_eV": 3.47, "onset_above_band_gap_eV": 0.87, "onset_of_direct_absorption_at_10_per_μm_eV": 3.8, "direct_absorption_at_589_nm_per_μm": 0, "efficiency_of_an_ideal_solar_cell_0.5_μm_thick_by_direct_absorption_percent": 1.0}, "structure": {"cell": {"a": 4.45, "c": 11.692}, "sites": [["Y", "3a", 0, 0, 0], ["Ir", "3b", 0, 0, 0.5], ["H", "18h", 0.1563, 0.8437, 0.2452]], "relaxed_in": "r²SCAN", "starting_structure": "a calculated one, made by putting other elements into a structure from the Materials Project or the Crystallography Open Database and relaxing it with the learned potential PET-OMat"}, "ground_state": {"method": "r²SCAN", "program": "dft", "energy_above_hull_meV_per_atom": 0, "magnetic_order": "none"}, "notes_on_the_results": {"notes": ["Every transition is moved up by 0.61 eV, which without the coupling would make the least direct gap 3.79 eV, as in HSE06. The coupling narrows r²SCAN's least direct gap by 0.34 eV, to 2.84 eV, which the shift makes 3.44 eV. It narrows r²SCAN's band gap by 0.26 eV, and the same change turns the 2.86 eV in HSE06 into 2.60 eV.", "The polarisations' onsets lie close together: their spread, from where one reaches 1 per μm to where all do, is 0.08 eV.", "Up to 10 eV, the mean ε₂, smoothed by 0.1 eV, has a peak of 9.0 at 5.4 eV.", "Sunlight (AM1.5G) offers 5.0 mA/cm² above the band gap of 2.60 eV, of which a film 500 nm thick on a mirror, with no reflection at its front, absorbs 0.5 by direct transitions. With only the radiative loss of a perfect absorber with that gap, a film's efficiency would be 1.0%. With so indirect a gap a real film also absorbs with a phonon's help, as silicon does, and could be far more efficient.", "Without the coupling, by the same functional and shift, absorption would reach 1 per μm at 3.79 eV, which is 0.93 eV above its band gap of 2.86 eV; the index at 589 nm would be 2.64; the Abbe number would be 15.7; a film's efficiency would be 0.2%."]}, "run_times": {"this_property": ["r²SCAN single point (8 atoms, 5×5×5 k-mesh): 4 s on 4 vCPUs (Intel Xeon).", "HSE06 single point with band energies (8 atoms, 5×5×5 k-mesh, bands at 5 k-points): 7 s on 16 vCPUs (AMD EPYC).", "r²SCAN+SOC single point with band energies (8 atoms, 5×5×5 k-mesh, with a search for the band edges over many further k-points): 4 s on 16 vCPUs (AMD EPYC).", "r²SCAN+SOC single point with independent-particle optics (8 atoms, 6×6×6 k-mesh, 36×36×36 k-mesh for the optics, 92 bands): 3.1 min on 16 vCPUs (AMD EPYC).", "r²SCAN single point with independent-particle optics (8 atoms, 6×6×6 k-mesh, 36×36×36 k-mesh for the optics, 46 bands): 37 s on 16 vCPUs (AMD EPYC).", "r²SCAN single point with independent-particle optics (8 atoms, 320 k-points, 46 bands, k·p interpolation between the k-points): 17 s on 4 vCPUs (Intel Xeon).", "Together these used 65 vCPU-minutes."]}}